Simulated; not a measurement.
{"formula": "TaMoN", "space_group": "P4/nmm", "property": "Raman spectrum", "method": {"name": "harmonic modes at Γ, from force constants by perturbation theory in r²SCAN", "program": "The DFT code, with our own scripts for the modes and their symmetries", "known_error": "In our tests on 8 metals, half of 23 measured Raman lines were met within 2.1%, but three were 13 to 15% off."}, "notes": ["Only a few kinds of bond are examined in naming a mode's motion, so it may also stretch others.", "The lines' areas aren't calculated.", "The k-points can move a metal's low modes far: in our tests a denser mesh raised one by half in one metal, and made a large imaginary one real in another.", "The values leave out spin–orbit coupling."], "caution": "Some of these results are doubtful; see the notes after them.", "structure": {"origin_choice": 2, "cell": {"a": 3.077, "c": 7.813}, "sites": [["Ta", "2c", 0.25, 0.25, 0.1663], ["Mo", "2c", 0.25, 0.25, 0.597], ["N", "2c", 0.25, 0.25, 0.8768]], "relaxed_in": "r²SCAN", "starting_structure": "a measured one from the Crystallography Open Database"}, "values": {"lines_allowed_by_symmetry": 6, "strongest_line_cm-1": null, "strongest_line_percent_of_area": null, "strongest_line_efficiency_1e-9_per_cm_per_sr": null, "total_efficiency_1e-9_per_cm_per_sr": null, "lines": [{"frequency_cm-1": 114, "symmetry": "Eg", "kinetic_energy_and_motion": "Ta 93%"}, {"frequency_cm-1": 166, "symmetry": "A1g", "kinetic_energy_and_motion": "Ta 95%"}, {"frequency_cm-1": 233, "symmetry": "Eg", "kinetic_energy_and_motion": "Mo 96%"}, {"frequency_cm-1": 298, "symmetry": "A1g", "kinetic_energy_and_motion": "Mo 92%"}, {"frequency_cm-1": 509, "symmetry": "Eg", "kinetic_energy_and_motion": "N 97%; stretches Ta–N"}, {"frequency_cm-1": 601, "symmetry": "A1g", "kinetic_energy_and_motion": "N 97%; stretches Ta–N and Mo–N"}], "optical_modes_by_where_symmetry_allows_them": {"Raman": "3A1g + 3Eg", "infrared": "2A2u + 2Eu"}}, "ground_state": {"method": "r²SCAN", "program": "dft", "energy_above_hull_meV_per_atom": 19, "magnetic_order": "none"}, "notes_on_the_results": {"notes": ["In r²SCAN the crystal has no gap, so any laser would be in resonance.", "A separate calculation of its harmonic spectrum, by frozen waves, found no imaginary mode at its own wavevectors."]}, "run_times": {"this_property": ["r²SCAN DFPT Γ-point phonons with their ground state (6 atoms, 1,152 k-points): 2.0 min on 16 vCPUs (AMD EPYC)."]}}